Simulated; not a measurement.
{"formula": "GdNiAl", "space_group": "P-62m", "property": "Mössbauer parameters", "of": {"nucleus": "155Gd"}, "method": {"name": "r²SCAN", "program": "dft", "known_error": "In our tests its isomer shifts missed 17 measured ones by 0.02 mm/s on average, of a range of 0.7."}, "notes": ["The parameters are for atoms at rest. Velocities are for the γ ray of 86.5 keV. The coupling is eQVzz, for the ground level's tabulated quadrupole moment Q of +1270 mb (Stone, IAEA, INDC(NDS)-0833, 2021).", "The isomer shift is against a source in SmPd₃, from the density at the nucleus by a straight line that is fitted to the measured shifts of 17 sites. Thirteen of those sites are in closely related silicides, and none is in an oxide. In our tests on three metals, Vzz was 0.4 to 1.6 times the measured one.", "Spin–orbit coupling is left out, which can move the gradients at and beside Gd. In our tests it moved some heavy elements' by next to nothing, and Bi's in Bi₂Se₃ by over half.", "The gradients are those of the magnetic state, whose order, uneven filling of the orbitals or slight distortion can give a site a gradient or an asymmetry that the structure's symmetry forbids.", "The remaining notes are on the crystal's structure and ground state.", "A real form can lie above another if it is made at high pressure or temperature. DFT can also misrank two forms, as r²SCAN puts rutile above anatase, and hcp Co above bcc.", "r²SCAN can choose the wrong magnetic order in a metal."], "caution": "The crystal's structure or ground state is in some doubt; see the notes after the results.", "values": {"sites": {"Gd": {"isomer_shift_mm_per_s": 0.21, "quadrupole_coupling_mm_per_s": 3.54, "Vzz_1e21_V_per_m2": 8.03, "asymmetry": 0.74, "Vzz_axis": "at right angles to c"}}}, "structure": {"cell": {"a": 6.891, "c": 4.003}, "sites": [["Gd", "3f", 0.4174, 0, 0], ["Ni", "1a", 0, 0, 0], ["Ni", "2d", "1/3", "2/3", 0.5], ["Al", "3g", 0.7692, 0, 0.5]], "relaxed_in": "r²SCAN", "starting_structure": "a calculated one from the Materials Project"}, "ground_state": {"method": "r²SCAN", "program": "dft", "energy_above_hull_meV_per_atom": 6, "magnetic_order": "ferromagnetic", "kind_of_order_is_decided_in_this_method": false}, "notes_on_the_results": {"notes": ["No hyperfine field is given, since in our tests at Eu and Gd its contact part was 3 to 8 times the whole measured field.", "The remaining notes are on the crystal's structure and ground state.", "The crystal lies 6 meV per atom above another structure of this formula, one built by analogy with a form of LaNiAl, in space group Pnma.", "The magnetic order is undecided, since the lowest states are too close to rank with confidence."]}, "run_times": {"this_property": ["r²SCAN single point with electric field gradients, 2 runs (9 atoms, spin-polarised): 49 s (1,296 k-points) and 2.1 min (2,880 k-points) on 16 vCPUs (AMD EPYC)."]}}